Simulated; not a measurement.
{"formula": "C16H17ClN2O4", "space_group": "P-1", "property": "electric field gradients and quadrupole couplings", "method": {"name": "r²SCAN+rVV10", "program": "dft", "known_error": "In our tests on 74 crystals, 83 quadrupole couplings of various elements lay typically 10% from the measured ones, and within 25% four times in five, though small ones can be far off."}, "notes": ["The gradients are for atoms at rest. Vzz is the tensor's principal value of largest size. A coupling is the size of eQVzz/h, for the isotope's tabulated quadrupole moment Q (Stone, IAEA, INDC(NDS)-0833, 2021). A site's number counts its element's sites in the structure's order.", "Our tests had no ²H, and no ¹⁴N in a molecule. Where water or a CH₃, NH₃ or NH₄ group turns, a measured coupling is an average, and can be far smaller.", "The remaining notes are on the crystal's structure and ground state.", "In a crystal of molecules, the gap in r²SCAN+rVV10 was typically 35 to 45% narrower than by G₀W₀ in our tests."], "caution": "Some of these results are doubtful; see the notes after them.", "structure": {"cell": {"a": 6.564, "b": 10.293, "c": 12.33, "alpha": 109.58, "beta": 100.84, "gamma": 99.03}, "sites": [["C", "2i", -0.0058, 0.1948, 0.2598], ["C", "2i", 0.0731, 0.2472, 0.7977], ["C", "2i", 0.0912, 0.6949, 0.0314], ["C", "2i", 0.101, 0.7797, 0.1486], ["C", "2i", 0.0996, 0.1675, 0.6862], ["C", "2i", 0.1109, 0.6297, 0.4495], ["C", "2i", 0.2254, 0.2723, 0.2967], ["C", "2i", 0.2576, 0.7182, 0.9805], ["C", "2i", 0.2824, 0.8901, 0.214], ["C", "2i", 0.2886, 0.2409, 0.679], ["C", "2i", 0.3023, 0.7514, 0.4877], ["C", "2i", 0.3883, 0.2007, 0.5801], ["C", "2i", 0.436, 0.8279, 0.0477], ["C", "2i", 0.4497, 0.9147, 0.1639], ["C", "2i", 0.4438, 0.4416, 0.2521], ["C", "2i", 0.4403, 0.5335, 0.1783], ["H", "2i", -0.0029, 0.0707, 0.6186], ["H", "2i", 0.0247, 0.8795, 0.6949], ["H", "2i", 0.0577, 0.8659, 0.8361], ["H", "2i", 0.0481, 0.3905, 0.0202], ["H", "2i", -0.001, 0.6606, 0.5028], ["H", "2i", 0.0276, 0.599, 0.3563], ["H", "2i", 0.1082, 0.7318, 0.7166], ["H", "2i", 0.1583, 0.5384, 0.4631], ["H", "2i", 0.2476, 0.6522, 0.8895], ["H", "2i", 0.2845, 0.3312, 0.393], ["H", "2i", 0.2613, 0.8508, 0.4893], ["H", "2i", 0.2948, 0.9573, 0.3052], ["H", "2i", 0.328, 0.2004, 0.2689], ["H", "2i", 0.3025, 0.5801, 0.1815], ["H", "2i", 0.4037, 0.7692, 0.5747], ["H", "2i", 0.4253, 0.4673, 0.0856], ["H", "2i", 0.41, -0.0001, 0.7856], ["O", "2i", 0.2454, 0.3735, 0.2388], ["O", "2i", 0.3058, 0.0972, 0.4887], ["O", "2i", 0.397, 0.5704, 0.6882], ["O", "2i", 0.4236, 0.7124, 0.3991], ["N", "2i", 0.2369, 0.3622, 0.8554], ["N", "2i", 0.3659, 0.3568, 0.783], ["Cl", "2i", 0.3545, 0.1421, 0.0152]], "relaxed_in": "r²SCAN+rVV10", "starting_structure": "a measured one from the Crystallography Open Database"}, "values": {"sites": {"C1": {"Vzz_1e21_V_per_m2": 0.78, "asymmetry": 0.38}, "C2": {"Vzz_1e21_V_per_m2": -1.62, "asymmetry": 0.9}, "C3": {"Vzz_1e21_V_per_m2": 2.89, "asymmetry": 0.04}, "C4": {"Vzz_1e21_V_per_m2": 2.4, "asymmetry": 0.52}, "C5": {"Vzz_1e21_V_per_m2": 1.98, "asymmetry": 0.37}, "C6": {"Vzz_1e21_V_per_m2": 0.78, "asymmetry": 0.53}, "C7": {"Vzz_1e21_V_per_m2": 4.91, "asymmetry": 0.07}, "C8": {"Vzz_1e21_V_per_m2": 2.63, "asymmetry": 0.24}, "C9": {"Vzz_1e21_V_per_m2": 2.89, "asymmetry": 0.09}, "C10": {"Vzz_1e21_V_per_m2": -1.9, "asymmetry": 0.8}, "C11": {"Vzz_1e21_V_per_m2": 5.33, "asymmetry": 0.07}, "C12": {"Vzz_1e21_V_per_m2": -2.98, "asymmetry": 0.99}, "C13": {"Vzz_1e21_V_per_m2": -3.57, "asymmetry": 0.72}, "C14": {"Vzz_1e21_V_per_m2": 2.46, "asymmetry": 0.25}, "C15": {"Vzz_1e21_V_per_m2": 3.44, "asymmetry": 0.92}, "C16": {"Vzz_1e21_V_per_m2": 3.36, "asymmetry": 0.48}, "H1": {"Vzz_1e21_V_per_m2": 2.85, "asymmetry": 0.05, "isotope": "2H", "quadrupole_coupling_size_MHz": 0.197, "highest_NQR_line_MHz": 0.15}, "H2": {"Vzz_1e21_V_per_m2": 2.8, "asymmetry": 0.03, "isotope": "2H", "quadrupole_coupling_size_MHz": 0.194, "highest_NQR_line_MHz": 0.147}, "H3": {"Vzz_1e21_V_per_m2": 2.78, "asymmetry": 0.03, "isotope": "2H", "quadrupole_coupling_size_MHz": 0.192, "highest_NQR_line_MHz": 0.146}, "H4": {"Vzz_1e21_V_per_m2": 2.94, "asymmetry": 0.05, "isotope": "2H", "quadrupole_coupling_size_MHz": 0.203, "highest_NQR_line_MHz": 0.155}, "H5": {"Vzz_1e21_V_per_m2": 2.87, "asymmetry": 0.03, "isotope": "2H", "quadrupole_coupling_size_MHz": 0.198, "highest_NQR_line_MHz": 0.15}, "H6": {"Vzz_1e21_V_per_m2": 2.82, "asymmetry": 0.02, "isotope": "2H", "quadrupole_coupling_size_MHz": 0.195, "highest_NQR_line_MHz": 0.147}, "H7": {"Vzz_1e21_V_per_m2": 2.73, "asymmetry": 0.02, "isotope": "2H", "quadrupole_coupling_size_MHz": 0.189, "highest_NQR_line_MHz": 0.143}, "H8": {"Vzz_1e21_V_per_m2": 2.85, "asymmetry": 0.03, "isotope": "2H", "quadrupole_coupling_size_MHz": 0.197, "highest_NQR_line_MHz": 0.15}, "H9": {"Vzz_1e21_V_per_m2": 2.86, "asymmetry": 0.07, "isotope": "2H", "quadrupole_coupling_size_MHz": 0.198, "highest_NQR_line_MHz": 0.151}, "H10": {"Vzz_1e21_V_per_m2": 2.67, "asymmetry": 0.07, "isotope": "2H", "quadrupole_coupling_size_MHz": 0.185, "highest_NQR_line_MHz": 0.142}, "H11": {"Vzz_1e21_V_per_m2": 2.64, "asymmetry": 0.09, "isotope": "2H", "quadrupole_coupling_size_MHz": 0.183, "highest_NQR_line_MHz": 0.141}, "H12": {"Vzz_1e21_V_per_m2": 2.74, "asymmetry": 0.07, "isotope": "2H", "quadrupole_coupling_size_MHz": 0.189, "highest_NQR_line_MHz": 0.145}, "H13": {"Vzz_1e21_V_per_m2": 2.68, "asymmetry": 0.07, "isotope": "2H", "quadrupole_coupling_size_MHz": 0.186, "highest_NQR_line_MHz": 0.142}, "H14": {"Vzz_1e21_V_per_m2": 2.69, "asymmetry": 0.08, "isotope": "2H", "quadrupole_coupling_size_MHz": 0.186, "highest_NQR_line_MHz": 0.144}, "H15": {"Vzz_1e21_V_per_m2": 2.72, "asymmetry": 0.09, "isotope": "2H", "quadrupole_coupling_size_MHz": 0.188, "highest_NQR_line_MHz": 0.145}, "H16": {"Vzz_1e21_V_per_m2": 2.58, "asymmetry": 0.08, "isotope": "2H", "quadrupole_coupling_size_MHz": 0.178, "highest_NQR_line_MHz": 0.137}, "H17": {"Vzz_1e21_V_per_m2": 2.91, "asymmetry": 0.07, "isotope": "2H", "quadrupole_coupling_size_MHz": 0.201, "highest_NQR_line_MHz": 0.154}, "O1": {"Vzz_1e21_V_per_m2": 15.1, "asymmetry": 0.4, "isotope": "17O", "quadrupole_coupling_size_MHz": 9.35, "highest_NQR_line_MHz": 2.72}, "O2": {"Vzz_1e21_V_per_m2": -14.5, "asymmetry": 0.13, "isotope": "17O", "quadrupole_coupling_size_MHz": 8.96, "highest_NQR_line_MHz": 2.68}, "O3": {"Vzz_1e21_V_per_m2": -14.7, "asymmetry": 0.03, "isotope": "17O", "quadrupole_coupling_size_MHz": 9.11, "highest_NQR_line_MHz": 2.73}, "O4": {"Vzz_1e21_V_per_m2": 15.0, "asymmetry": 0.35, "isotope": "17O", "quadrupole_coupling_size_MHz": 9.31, "highest_NQR_line_MHz": 2.73}, "N1": {"Vzz_1e21_V_per_m2": -9.07, "asymmetry": 0.68, "isotope": "14N", "quadrupole_coupling_size_MHz": 4.48, "highest_NQR_line_MHz": 4.13}, "N2": {"Vzz_1e21_V_per_m2": -6.68, "asymmetry": 0.39, "isotope": "14N", "quadrupole_coupling_size_MHz": 3.3, "highest_NQR_line_MHz": 2.8}, "Cl": {"Vzz_1e21_V_per_m2": 34.7, "asymmetry": 0.09, "Vzz_axis": "towards a neighbouring C", "isotope": "35Cl", "quadrupole_coupling_size_MHz": 68.5, "highest_NQR_line_MHz": 34.3}}}, "ground_state": {"method": "r²SCAN+rVV10", "program": "dft", "energy_above_hull_meV_per_atom": 238, "magnetic_order": "none"}, "notes_on_the_results": {"notes": ["By Löwdin's projections, Cl's p orbital along the axis of Vzz holds 1.28 electrons, and the two across it 1.94 each on average. These counts move charge from anions to cations, so they compare only between sites with like neighbours, and to about 0.03 electron. In our tests such counts followed large changes of a gradient, but not always those of about 10%.", "Where the asymmetry is near 1, Vzz's sign and axis say little.", "The remaining notes are on the crystal's structure and ground state.", "Its volume ends 9% smaller and its cell's a ends 6% shorter than in the measured structure from which it began. The calculation leaves out thermal and zero-point expansion."]}, "run_times": {"this_property": ["r²SCAN+rVV10 single point with electric field gradients (80 atoms, 72 k-points): 56 s on 16 vCPUs (Intel Xeon).", "r²SCAN+rVV10 single point (80 atoms, 72 k-points): 2.0 min on 16 vCPUs (Intel Xeon).", "Together these used 47 vCPU-minutes."]}}